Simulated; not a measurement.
{"formula": "YMgCo", "space_group": "P-62m", "property": "magnetocrystalline anisotropy and orbital moments", "method": {"name": "r²SCAN with spin–orbit coupling, in the projected form, by second variation, summed by tetrahedra, without the spins' canting", "program": "dft", "known_error": "On 20 ferromagnetic metals in our tests, given their measured structures and orders, it had the measured easy direction for 16 and the anisotropy constant within a factor of two for 10, but another order can reverse its sign. r²SCAN has no unique form for spins that can tilt. On 60 random magnets with small cells, in the DFT code but with smearing, older PAW data and coarser k-meshes, the spin–orbit part in its multicollinear form, which we trust less, differed from the projected form's by a median of 21%, and had the other sign for 6."}, "notes": ["The anisotropy is for 0 K, and includes the dipolar energy. We haven't tested the orbital moments against measurements.", "The remaining notes are on the crystal's structure and ground state.", "r²SCAN puts the magnetic metals Cr, Fe and Co too low in energy beside many of their compounds, so one that has been made can seem unstable, most of all where that element is among its competing phases.", "r²SCAN can give a metal moments that are too large, or that the real one lacks, and can choose the wrong order."], "caution": "The crystal's structure or ground state is in some doubt; see the notes after the results.", "values": {"anisotropy_constant_MJ_per_m3": 0.11, "anisotropy_energy_meV_per_magnetic_atom": 0.042, "easy_axis": "c", "hard_axis": "[120]", "direction_is_clear_of_the_k_point_error": true, "orbital_moments_μB": {"spins along c": {"Y": -0.003, "Co1": 0.089, "Co2": 0.08}, "spins along a": {"Y": -0.007, "Co1": 0.074, "Co2": 0.073}}}, "structure": {"cell": {"a": 7.42, "c": 3.888}, "sites": [["Y", "3f", 0.4116, 0, 0], ["Mg", "3g", 0.7576, 0, 0.5], ["Co", "1a", 0, 0, 0], ["Co", "2d", "1/3", "2/3", 0.5]], "relaxed_in": "r²SCAN", "starting_structure": "a calculated one from the Alexandria database"}, "ground_state": {"method": "r²SCAN", "program": "dft", "energy_above_hull_meV_per_atom": 129, "magnetic_order": "antiferromagnetic"}, "notes_on_the_results": {"notes": ["In the calculated order, spins are parallel out to 3.89 Å, and opposed in 2/3 of the Co2–Co2 pairs at 4.28 Å and in 2/3 of the Co1–Co2 pairs at 4.70 Å. An element's sites are numbered as they come in the structure. The real crystal's pattern can be another.", "Spin–orbit coupling is added to the collinear state by second variation. In r²SCAN the spin moments within atomic spheres are Y ±0.10 and ±0.02; Mg ±0.03 and 0.00; Co1 ±1.42; Co2 ±1.57 μB.", "The easiest direction is c. Spins along a cost 0.042 meV per magnetic atom more, and along [120], the hardest, 0.146. The barrier between the first two is K = 0.110 MJ/m³, to within about 0.016 from the k-points and how they are summed. The order has less symmetry than the crystal, and this is for the domain whose spins are reversed by the shortest step along [110] and kept by that along a.", "In meV per magnetic atom, the energy along a less that along c is made of +0.0278 from spin–orbit coupling in second variation with smearing, +0.0109 from removing the smearing and +0.0037 from the dipolar fields between the atoms (without a sample's shape). Half the change in each element's spin–orbit energy is Y −0.0089, Mg +0.0010, Co +0.0366. That splits what two elements cause together equally between them, and would add up to the first part if second order were exact.", "Orbital moments are means over a site's atoms, projected on orthogonalised (Löwdin) atomic orbitals, in second variation, and positive where parallel to the atom's spin.", "The dipolar part is summed over the spin density of the run without spin–orbit coupling. It leaves out each atom's field on itself, taking an atom to be all the points that lie nearest to it. With touching spheres as the atoms, it would be +0.0033 meV per magnetic atom, in place of +0.0037.", "In its projected form, r²SCAN sees the spin density only along the direction that is being tested, so a tilt of the spins away from that direction has no exchange field. Symmetry lets the spins cant when they lie along some of these directions. The projected form leaves out the energy of that canting, which can exceed the whole anisotropy, and reverse its sign.", "The finest k-mesh has 1,200 points. The directions' energies are summed on it by tetrahedra, which have no smearing but converge more slowly with the k-mesh. The density, the spin and orbital moments and the elements' shares have a Gaussian smearing of 0.1 eV. The PAW data and the cutoff, of 561 eV, are the defaults of the DFT code.", "The remaining notes are on the crystal's structure and ground state.", "Another structure of this formula, one from Alexandria in space group Cmcm, lies 115 meV per atom below the crystal.", "In its magnetic order, a distortion strains the crystal by up to 1.0% and shifts atoms by up to 0.10 Å, which is averaged out in the structure that is given."]}, "run_times": {"this_property": ["r²SCAN single point (18 atoms, 150 k-points, spin-polarised): 69 s on 8 vCPUs (Intel Xeon).", "NumPy and SciPy, dipolar sum over the spin density: 8 s on 8 vCPUs (Intel Xeon).", "r²SCAN single point with force-theorem magnetic anisotropy, continued from the converged state (18 atoms, 150 k-points, 1,200-point k-mesh for the non-self-consistent bands, spin-polarised): 13 min on 8 vCPUs (Intel Xeon).", "Together these used 1.8 vCPU-hours."]}}